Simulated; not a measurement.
{"material": "amorphous Sc₀.₆Y₀.₄O₁.₅ on 4H-SiC", "family": "amorphous insulators on GaN and silicon carbide", "design": {"channel": "4H-SiC", "host": "Sc", "guest": "Y", "share": 0.4, "nitrogen": 0}, "what": "one cell of amorphous Sc₀.₆Y₀.₄O₁.₅", "formula": "Sc24Y16O60", "method": "Quenched from the melt with the learned potential PET-MAD, which also gave the vibrations, and relaxed with its cell in r²SCAN (our DFT code). The gap with vibrations is from one snapshot, so its difference from the gap at rest is noisy. A gap is at Γ. It passes over one filled level for every 20 anions, and up to as many empty ones that are spread over fewer than ten atoms. The optical permittivity is from r²SCAN in VASP.", "check_against_measurements": {"summary": "Barriers for holes were compared with 18 photoemission values from three groups, mostly of simple oxides on GaN. A change of insulator within one group's values was 0.63 eV off, against 1.03 eV for predicting no change, but among the metal oxides alone it was hardly better than predicting no change. Barriers for electrons failed the same check (1.6 eV off, no better than no change), and oxynitrides, the interface's own dipole and the other properties are unchecked.", "properties": {"barrier for holes": {"bar": "missed, with an error in a change of 0.63 eV, where 0.5 was allowed and predicting no change gives 1.03", "least_change_taken_as_resolved": "0.65 eV"}}, "failed": {"barrier for electrons": "an error in a change of 1.63 eV, against a bar of 0.50 and 1.60 for predicting no change"}}, "known_limit": "Against 12 measured cases on GaN and SiC, ten of this method's conduction edges were within about 0.8 eV, as often high as low. MgO's was about 3 eV too low, and that of an oxide of Al and Ti 1.5 eV too high. So a change in the barrier for electrons between insulators was no better than predicting none.", "caveats": ["By our own rule, a cell is partly crystallised if its cations' strongest Bragg peak is over half a perfect crystal's. Glassy ones have 0.15 to 0.4 of it, and some lie between.", "The hybrid's gaps of these glasses can miss those of real films by about 2 eV either way. Silica's is 9.9 eV against a measured 8.9 (Afanas'ev and Stesmans, 2000), and MgO's barriers on GaN are 2.3 eV for holes and 0.1 for electrons, against a measured 1.2 and 2.8 (Supardan and colleagues, 2019)."], "quench_ps": 14.4, "partly_crystallised": false, "density_g_cm3": 4.41, "optical_permittivity_zz": 4.105, "gap_ev": {"r2scan": 4.414, "hse06": 5.528, "dielectric_dependent_pbe0": 6.219, "dielectric_dependent_pbe0_with_vibrations": 5.708}, "cations": {"Sc": {"anions_around": 5.75, "median_bond_angstrom": 2.103}, "Y": {"anions_around": 6.75, "median_bond_angstrom": 2.333}}, "largest_force_left_ev_angstrom": 0.032, "structure_from_learned_potential": {"lattice_angstrom": [[10.937, 0.0, 0.0], [0.0, 10.937, 0.0], [0.0, 0.0, 10.937]], "sites_fractional": [["Y", 0.4107, 0.5751, 0.7749], ["Y", 0.7428, 0.9315, 0.0665], ["O", 0.7968, 0.7851, 0.508], ["Sc", 0.5265, 0.2855, 0.2752], ["Sc", 0.9271, 0.7141, 0.2174], ["O", 0.1684, 0.2455, 0.4872], ["Y", 0.5899, 0.528, 0.5207], ["Sc", 0.7069, 0.6588, 0.9526], ["O", 0.416, 0.2568, 0.4264], ["O", 0.3241, 0.7476, 0.1604], ["Y", 0.2048, 0.6223, 0.5374], ["O", 0.0318, 0.7352, 0.3726], ["Y", 0.7478, 0.4239, 0.7605], ["Sc", 0.7392, 0.2191, 0.0073], ["O", 0.9517, 0.434, 0.7976], ["O", 0.3581, 0.9235, 0.9476], ["O", 0.131, 0.9914, 0.4517], ["Y", 0.3787, 0.5931, 0.2798], ["O", 0.9649, 0.4504, 0.4284], ["O", 0.9604, 0.5002, 0.1695], ["Sc", 0.631, 0.2378, 0.5403], ["Sc", 0.7083, 0.9597, 0.569], ["Y", 0.9881, 0.8847, 0.5462], ["O", 0.7913, 0.2836, 0.6162], ["O", 0.099, 0.9429, 0.7213], ["O", 0.6412, 0.3842, 0.3985], ["O", 0.4328, 0.4105, 0.1714], ["O", 0.2982, 0.7361, 0.4098], ["Sc", 0.2045, 0.6574, 0.0344], ["O", 0.8318, 0.7515, 0.0584], ["Y", 0.5402, 0.9805, 0.811], ["O", 0.2014, 0.2158, 0.9674], ["Sc", 0.4633, 0.7834, 0.0398], ["O", 0.6416, 0.1399, 0.3536], ["Sc", 0.8985, 0.6191, 0.4783], ["Sc", 0.7484, 0.7326, 0.6934], ["Y", 0.2066, 0.0884, 0.6308], ["Y", 0.9108, 0.0681, 0.7985], ["O", 0.7678, 0.4869, 0.9781], ["Sc", 0.2558, 0.8456, 0.8001], ["O", 0.301, 0.2638, 0.7066], ["O", 0.0207, 0.6815, 0.6097], ["Y", 0.1923, 0.8555, 0.2872], ["Sc", 0.9758, 0.8047, 0.949], ["Sc", 0.8139, 0.0784, 0.319], ["Sc", 0.515, 0.0086, 0.2936], ["O", 0.8698, 0.6851, 0.8329], ["O", 0.5568, 0.3617, 0.6559], ["O", 0.618, 0.5982, 0.787], ["O", 0.2178, 0.5271, 0.1646], ["O", 0.9668, 0.984, 0.9693], ["O", 0.1186, 0.724, 0.8728], ["O", 0.1593, 0.2868, 0.2001], ["O", 0.5769, 0.879, 0.1798], ["O", 0.6296, 0.3197, 0.8933], ["O", 0.1343, 0.4689, 0.9498], ["O", 0.616, 0.8306, 0.9331], ["Sc", 0.9453, 0.4408, 0.9899], ["Sc", 0.2659, 0.3771, 0.0614], ["O", 0.561, 0.6192, 0.0663], ["O", 0.1793, 0.4858, 0.6946], ["Y", 0.8061, 0.4129, 0.2775], ["O", 0.3489, 0.6901, 0.9203], ["O", 0.8645, 0.0541, 0.4993], ["O", 0.402, 0.4168, 0.9158], ["O", 0.5932, 0.8325, 0.6626], ["Y", 0.2534, 0.147, 0.3311], ["Y", 0.4252, 0.8446, 0.531], ["O", 0.4241, 0.1419, 0.1878], ["O", 0.2413, 0.4792, 0.4011], ["O", 0.9179, 0.2594, 0.9738], ["O", 0.7946, 0.6197, 0.318], ["O", 0.5961, 0.9108, 0.4293], ["O", 0.3591, 0.9672, 0.6883], ["O", 0.6663, 0.3271, 0.149], ["O", 0.6045, 0.0912, 0.6459], ["O", 0.0451, 0.1983, 0.7094], ["O", 0.8356, 0.9108, 0.7051], ["Sc", 0.5628, 0.4385, 0.0332], ["Sc", 0.1026, 0.4373, 0.287], ["O", 0.3603, 0.9749, 0.3771], ["O", 0.313, 0.7298, 0.6728], ["O", 0.7715, 0.5636, 0.6034], ["O", 0.9159, 0.2347, 0.3155], ["Sc", 0.0356, 0.5926, 0.7682], ["O", 0.8134, 0.1043, 0.1369], ["Sc", 0.3282, 0.0854, 0.0291], ["Sc", 0.4669, 0.2784, 0.8053], ["Y", 0.031, 0.1431, 0.099], ["Sc", 0.1414, 0.3338, 0.7998], ["O", 0.8257, 0.8865, 0.2638], ["O", 0.1847, 0.0311, 0.1699], ["O", 0.7246, 0.0673, 0.9044], ["O", 0.4588, 0.1366, 0.9116], ["Sc", 0.6812, 0.7767, 0.3368], ["O", 0.3988, 0.5267, 0.5745], ["O", 0.5419, 0.6634, 0.3854], ["Y", 0.9624, 0.2563, 0.5172], ["Sc", 0.3134, 0.3591, 0.5393], ["O", 0.0724, 0.7663, 0.1118]]}, "structure_after_r2scan": {"lattice_angstrom": [[10.727, -0.131, -0.139], [-0.131, 11.121, -0.077], [-0.139, -0.077, 10.929]], "sites_fractional": [["Y", 0.4029, 0.5713, 0.7737], ["Y", 0.751, 0.9325, 0.0708], ["O", 0.7964, 0.7878, 0.5063], ["Sc", 0.5238, 0.284, 0.2705], ["Sc", 0.9331, 0.6813, 0.2092], ["O", 0.1704, 0.2429, 0.4884], ["Y", 0.5892, 0.5336, 0.5217], ["Sc", 0.7051, 0.662, 0.9497], ["O", 0.4207, 0.2458, 0.4298], ["O", 0.3275, 0.742, 0.1588], ["Y", 0.2034, 0.6137, 0.5329], ["O", 0.0257, 0.7345, 0.3671], ["Y", 0.7424, 0.4285, 0.7567], ["Sc", 0.7352, 0.2144, 0.0058], ["O", 0.9485, 0.4363, 0.7969], ["O", 0.3605, 0.9219, 0.9455], ["O", 0.137, 0.9902, 0.4546], ["Y", 0.3816, 0.5925, 0.28], ["O", 0.9744, 0.4604, 0.4347], ["O", 0.9576, 0.4948, 0.1722], ["Sc", 0.6168, 0.2387, 0.5358], ["Sc", 0.7089, 0.967, 0.5712], ["Y", 0.9893, 0.8869, 0.5436], ["O", 0.7821, 0.3003, 0.6025], ["O", 0.0986, 0.9476, 0.7261], ["O", 0.6298, 0.3921, 0.3947], ["O", 0.4343, 0.4102, 0.1705], ["O", 0.2928, 0.7293, 0.4058], ["Sc", 0.2077, 0.6485, 0.032], ["O", 0.8328, 0.7511, 0.066], ["Y", 0.5413, 0.9808, 0.812], ["O", 0.2001, 0.2133, 0.968], ["Sc", 0.4656, 0.784, 0.0384], ["O", 0.6433, 0.1462, 0.3529], ["Sc", 0.8989, 0.6239, 0.4766], ["Sc", 0.7469, 0.7392, 0.6923], ["Y", 0.2071, 0.0904, 0.6351], ["Y", 0.9166, 0.064, 0.8024], ["O", 0.767, 0.4936, 0.9753], ["Sc", 0.2556, 0.8434, 0.7958], ["O", 0.2974, 0.2673, 0.7088], ["O", 0.0252, 0.6888, 0.6089], ["Y", 0.1914, 0.8486, 0.2809], ["Sc", 0.9781, 0.8022, 0.9541], ["Sc", 0.8174, 0.0857, 0.3238], ["Sc", 0.5174, 0.0078, 0.2906], ["O", 0.8682, 0.6894, 0.8343], ["O", 0.5417, 0.3606, 0.6521], ["O", 0.6141, 0.5991, 0.7799], ["O", 0.2156, 0.5218, 0.1679], ["O", 0.9645, 0.9788, 0.9747], ["O", 0.1182, 0.7224, 0.8726], ["O", 0.1634, 0.2798, 0.2022], ["O", 0.5761, 0.8829, 0.1749], ["O", 0.6326, 0.3211, 0.8913], ["O", 0.1352, 0.4651, 0.9535], ["O", 0.6201, 0.8299, 0.9312], ["Sc", 0.9426, 0.437, 0.9879], ["Sc", 0.2671, 0.3734, 0.0664], ["O", 0.5614, 0.6195, 0.064], ["O", 0.1789, 0.4901, 0.7005], ["Y", 0.8033, 0.4093, 0.2864], ["O", 0.3492, 0.6887, 0.9174], ["O", 0.8699, 0.0613, 0.5066], ["O", 0.4015, 0.4146, 0.9172], ["O", 0.5935, 0.8386, 0.661], ["Y", 0.2516, 0.1367, 0.3345], ["Y", 0.4239, 0.8428, 0.5262], ["O", 0.4227, 0.1394, 0.187], ["O", 0.2494, 0.4692, 0.3997], ["O", 0.9158, 0.2595, 0.9714], ["O", 0.7903, 0.6167, 0.3166], ["O", 0.5975, 0.9161, 0.4284], ["O", 0.3586, 0.9666, 0.6856], ["O", 0.6673, 0.3256, 0.1476], ["O", 0.6064, 0.0953, 0.6467], ["O", 0.0424, 0.2005, 0.7125], ["O", 0.8375, 0.911, 0.7048], ["Sc", 0.567, 0.4406, 0.0325], ["Sc", 0.104, 0.4243, 0.2912], ["O", 0.3598, 0.9665, 0.367], ["O", 0.3122, 0.7292, 0.669], ["O", 0.776, 0.5705, 0.6051], ["O", 0.9209, 0.2458, 0.3235], ["Sc", 0.0303, 0.5969, 0.764], ["O", 0.8182, 0.1106, 0.1391], ["Sc", 0.3269, 0.0825, 0.0273], ["Sc", 0.465, 0.2775, 0.8082], ["Y", 0.0317, 0.1431, 0.0978], ["Sc", 0.1415, 0.3383, 0.8019], ["O", 0.8193, 0.9055, 0.2722], ["O", 0.1806, 0.0261, 0.1678], ["O", 0.7256, 0.0642, 0.904], ["O", 0.4593, 0.1365, 0.9128], ["Sc", 0.6886, 0.7834, 0.3403], ["O", 0.3966, 0.5289, 0.5733], ["O", 0.5425, 0.6728, 0.3947], ["Y", 0.9626, 0.2653, 0.5267], ["Sc", 0.3231, 0.3543, 0.5395], ["O", 0.0761, 0.753, 0.111]]}, "run_times": ["r²SCAN and HSE06 on the channel's crystal in our DFT code (8 atoms): 8 s on 16 vCPUs (Intel Xeon).", "melt, quench and vibrations of the glass with PET-MAD, 6 runs (100 atoms): 2,386 to 2,491 s each on 4 vCPUs (AMD EPYC).", "r²SCAN relaxation of the glass in our DFT code, 6 runs (100 atoms): 140 to 402 s each on 16 vCPUs (AMD EPYC, Intel Xeon).", "levels of the glass in our DFT code, once with HSE06 and twice with dielectric-dependent PBE0, 6 runs (100 atoms): 221 to 456 s each on 16 vCPUs (AMD EPYC, Intel Xeon).", "melt and quench of the insulator on the channel with PET-MAD, 10 runs (280 atoms): 610 to 1,450 s each on 16 vCPUs (AMD EPYC, Intel Xeon).", "r²SCAN relaxation of the stack in our DFT code, 10 runs (376 atoms): 204 to 791 s each on 16 vCPUs (AMD EPYC, Intel Xeon)."]}